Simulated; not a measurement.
{"formula": "SrMgCoF6", "space_group": "P-31c", "property": "surface energy and band edges", "of": {"face": "(1 0 -1 1)", "terminations": ["F, with SrF (out of SrF2) at 0.67 Å and Co at 0.99 Å beneath it as cut", "F (out of SrF2), with Co at 0.30 Å and F at 0.88 Å beneath it as cut"]}, "method": {"name": "r²SCAN+U (U = 2.3 eV on Co) on a slab, with HSE06 for the band edges that are marked so", "program": "dft", "known_error": "Magnets with a gap are untested, and on ten faces of other crystals ionisation energies were on average 0.8 eV too low in r²SCAN and 0.4 eV off in HSE06, and up to 1.7 and 1.1 too low. No slab in those tests had a U."}, "notes": ["The slab was started in the crystal's magnetic order, and no other was tried at the face.", "The band edges are the crystal's own, and leave out the face's states in the gap, which either side may hold.", "The moments are sizes, for each element's outermost atoms, however deep those lie. Each is within a sphere whose radius is about 0.4 of its atom's shortest bond, so a change in that bond at the face changes the value by that alone.", "The cut isn't flat, but goes round some atoms.", "The cut breaks 6.7 Sr–F (2.44 Å), 5.0 Co–F (2.04 Å) and 1.7 Mg–F (1.99 Å) bonds per nm², for the two new faces together.", "The slab's two sides differ, so its energy and stress are their means, and any pair of numbers is in the order of the terminations.", "The slab is bare and stoichiometric. A learned potential (PET-OMat) chose its cut and starting positions, from which r²SCAN+U relaxed it, with its middle held. A reconstruction may have been missed.", "The remaining notes are on the crystal's structure and ground state.", "In our tests on five chlorides and bromides, the gap in r²SCAN with a U was up to 1.5 eV too narrow. We have tested no fluoride, whose gap may be several eV too narrow.", "r²SCAN+U can choose the wrong magnetic order, or give one to a crystal that really has none."], "caution": "Some of these results are doubtful; see the notes after them.", "structure": {"cell": {"a": 5.3, "c": 10.347}, "sites": [["Sr", "2b", 0, 0, 0], ["Mg", "2c", "1/3", "2/3", 0.25], ["Co", "2d", "2/3", "1/3", 0.25], ["F", "12i", 0.0083, 0.3667, 0.1446]], "relaxed_in": "r²SCAN+U (U = 2.3 eV on Co)", "starting_structure": "a calculated one from the Alexandria database", "slab": {"atoms": 90, "thickness_A": 21.0, "surface_cell": {"a": 5.3, "b": 11.63, "gamma": 76.8}}}, "values": {"mean_surface_energy_J_per_m2": 0.72, "ionisation_energy_eV": [6.13, 6.68], "electron_affinity_eV": [2.05, 2.6], "ionisation_energy_hse06_eV": [6.62, 7.17], "electron_affinity_hse06_eV": [1.39, 1.94], "filled_surface_states_above_valence_top_eV": 0.3, "empty_surface_states_below_conduction_bottom_eV": 0.52, "mean_tensile_surface_stress_averaged_over_directions_N_per_m": 0.1, "outer_atoms_move_out_from_slab_middle_A": [{"F": 0.0}, {"F": -0.02}], "moment_within_spheres_of_topmost_atoms_μB": [{"Co": 2.56}, {"Co": 2.5}], "their_moment_within_spheres_in_the_crystal_μB": [{"Co": 2.65}, {"Co": 2.65}]}, "ground_state": {"method": "r²SCAN+U", "program": "dft", "energy_above_hull_meV_per_atom": 25, "magnetic_order": "ferromagnetic", "kind_of_order_is_decided_in_this_method": false}, "notes_on_the_results": {"notes": ["In HSE06 the crystal and the slab may have their open shells in different states, so its band edges are less sure.", "In the slab's middle, the orbitals that have a U started from the crystal's own filling. Near its faces they went on from a thinner slab's, which had started from that too. The free atoms were slightly shaken. Some or all of the outer Co ions ended in another filling than the crystal's. The outer ions' other fillings weren't searched, and one may lie lower.", "Another cut of this face gives 0.76 J/m², as the mean of its two sides.", "The remaining notes are on the crystal's structure and ground state.", "The magnetic order is undecided, since the lowest states are too close to rank with confidence."]}, "run_times": {"this_property": ["The learned potential PET-OMat, first guess at the structure, which DFT may not use (18 atoms): 10 s on 4 vCPUs (AMD EPYC).", "The learned potential PET-OMat, screening and relaxations of candidate slabs, 4 runs: from 76 s (at most 96 atoms, 1 face) to 4.9 min (at most 96 atoms, 12 faces) on 16 vCPUs, summing to 10 min.", "r²SCAN+U relaxation in a fixed cell, 13 runs (spin-polarised): from 32 s (18 atoms, 48 k-points, 5 steps) to 15 min (90 atoms, 8 k-points, cell with vacuum, 8 steps) on 16 vCPUs, summing to 76 min.", "r²SCAN+U single point, 3 runs (18 atoms, spin-polarised): from 34 s (48 k-points) to 39 s (56 k-points) on 4 vCPUs (Intel Xeon), summing to 1.8 min.", "r²SCAN+U single point, 17 runs (spin-polarised, cell with vacuum): from 20 s (54 atoms, 6 k-points) to 11 min (90 atoms, 8 k-points) on 16 vCPUs, summing to 42 min.", "r²SCAN+U single point with band energies, 5 runs (90 atoms, 8 k-points, bands at 22 k-points, spin-polarised, cell with vacuum): 2.8 to 12 min each on 16 vCPUs, summing to 41 min.", "r²SCAN+U single point with band energies (18 atoms, 32 k-points, bands at 1 k-point, spin-polarised): 17 s on 4 vCPUs (Intel Xeon).", "HSE06 single point with band energies (18 atoms, 32 k-points, bands at 1 k-point, spin-polarised): 38 s on 16 vCPUs (AMD EPYC).", "HSE06 single point, 5 runs (54 atoms, spin-polarised, cell with vacuum): from 52 min to 4.8 h (both of those: 6 k-points) on 16 vCPUs, summing to 14 h.", "Together these used 266 vCPU-hours.", "These runs were for 5 cuts of its faces together."]}}